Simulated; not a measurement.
{"formula": "V2Fe3Ge", "space_group": "P6_3/mmc", "property": "magnetic ground state among collinear orders", "method": {"name": "r²SCAN", "program": "dft", "known_error": "On metals of V to Ni other than oxides and halides in our tests, it told rightly whether a magnet has a net moment or is an antiferromagnet in 82 of 96, made strong magnets' net moments 14% too large on average, and gave moments to 13 of 22 that have no magnetic order. Its competing phases and elements may have used any of our builds. Put on one zero, their energies agreed within 0.13 meV per atom in nine of ten, but about one magnetic run in fifty ended in another state."}, "notes": ["The moments are spins alone, and a site's is that within a sphere whose radius is about 0.4 of its atom's shortest bond.", "r²SCAN puts the magnetic metals Cr, Fe and Co too low in energy beside many of their compounds, so one that has been made can seem unstable, most of all where that element is among its competing phases.", "Plain r²SCAN's moments in the antiferromagnetic metals that we tested were about right where the measured ones are large, but 1 to 2 μB too high where those are about 2 μB or less. Plain r²SCAN also gives moments, small or large, to many metals that have no magnetic order.", "r²SCAN's large moments on V made several metals' volumes over 5% too large in our tests."], "caution": "Some of these results are doubtful; see the notes after them.", "structure": {"cell": {"a": 4.737, "c": 7.975}, "sites": [["V", "4f", "1/3", "2/3", 0.0661], ["Fe", "6h", 0.8282, 0.6564, 0.25], ["Ge", "2a", 0, 0, 0]], "relaxed_in": "r²SCAN", "starting_structure": "a calculated one from the Alexandria database"}, "values": {"magnetic_order": "antiferromagnetic", "kind_of_order_is_decided_in_this_method": true, "net_moment_μB_per_formula_unit": 0.0, "site_moments_μB": {"V": [1.64, -1.64], "Fe": [2.48, -2.48]}, "list_of_orders": [{"order": "the ground state's order (spins opposed in none of the Fe–Fe pairs at 2.30 Å, all of the Fe–V pairs at 2.79 Å and none at 2.85 Å)", "energy_meV_per_magnetic_atom": -36}, {"order": "Fe opposed to V (spins opposed in none of the Fe–Fe pairs at 2.30 Å, all of the Fe–V pairs at 2.79 Å and all at 2.85 Å) (2.0 μB on V)", "energy_meV_per_magnetic_atom": -11.0}, {"order": "parallel spins (0.2 μB on V)", "energy_meV_per_magnetic_atom": 0}]}, "ground_state": {"method": "r²SCAN", "program": "dft", "energy_above_hull_meV_per_atom": 121}, "notes_on_the_results": {"notes": ["By their coarse meshes of k-points, the list's energies can be several meV off.", "Spins are parallel out to 2.44 Å, and opposed in all of the Fe–V pairs at 2.79 Å and in none at 2.85 Å. The spins form alternating (001) layers, 1.1 to 1.5 Å apart.", "This is the lowest state found from 26 collinear starts. The list's distances and energies, per V or Fe atom, are from rougher runs with fewer k-points, on one structure close to the final one. With the two compared states relaxed and with the full k-points, this state lies 21 meV per V or Fe atom below parallel spins. The list leaves out further states, from +156 up."]}}